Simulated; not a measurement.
{"formula": "Ni2Ta9S6", "space_group": "P-62m", "property": "dilute substitutional solute", "of": {"solute": "Al"}, "method": {"name": "r²SCAN supercell, relaxed in a fixed cell and corrected for its strain", "program": "dft", "known_error": "In pure non-magnetic metals, plain r²SCAN missed 22 measured heats of solution by 0.13 eV on average and up to 0.5, 32 changes of volume by 0.6 Å³ and up to 3.8, with transition metals' the worst, and 18 bindings with a vacancy by 0.07 eV and up to 0.2, and all three heats at saturation were 0.3 to 0.7 eV too high; no compound was checked."}, "notes": ["One atom of Al took the place of one of Ni or Ta or S in a supercell of 51 atoms that repeats every 10.1 Å, and the atoms were relaxed in the fixed cell. Each of five unlike sites was calculated.", "An element's sites are numbered in the order in which the structure lists them.", "The values leave out spin–orbit coupling."], "structure": {"cell": {"a": 10.145, "c": 3.387}, "sites": [["Ni", "2c", "1/3", "2/3", 0], ["Ta", "3f", 0.4538, 0, 0], ["Ta", "6k", 0.199, 0.737, 0.5], ["S", "3f", 0.7037, 0, 0], ["S", "3g", 0.2712, 0, 0.5]], "relaxed_in": "r²SCAN", "starting_structure": "a calculated one from the Materials Project"}, "values": {"replaces": "Ni", "heat_of_solution_from_its_element_eV": -0.02, "chemical_potential_of_the_replaced_atom_for_that_heat_from_its_element_eV": -0.58, "heat_of_solution_at_saturation_eV": 0.75, "change_of_volume_Å3_per_solute_atom": 3.7}, "ground_state": {"method": "r²SCAN", "program": "dft", "energy_above_hull_meV_per_atom": 0, "magnetic_order": "none"}, "notes_on_the_results": {"notes": ["Its heat of solution on Ni is −0.02 eV, counted from fcc Al (space group Fm-3m). That is for the growth of the host that favours the solute most, with a chemical potential, counted from the element at 0 K, of −0.58 eV for Ni, in equilibrium with solid Ta₃S₂ from the Materials Project. The heat would be 0.52 eV on Ta2, 1.49 eV on S1, 1.60 eV on Ta1 and 2.64 eV on S2, in the growth that favours each. So those differences needn't be site preferences. The Al prefers the site of Ni to that of Ta2 by 0.75 eV where the host is grown poorest in Ni or S, and the site of Ni to that of Ta2 by 0.32 eV where it is poorest in Ta. At saturation the heat on Ni is 0.75 eV, with chemical potentials, counted from the elements at 0 K, of −0.77 eV for Al and −0.58 eV for Ni, in equilibrium with solid Ta₃S₂ from the Materials Project and solid NiAl from the Materials Project. The higher the heat at saturation, the less dissolves.", "With the Al on Ni, relaxing moves the nearest atoms: 9 Ta by between 0.09 Å inwards and 0.08 Å outwards. The Al stays on the site, and as nearest neighbours has 9 Ta at 2.57 to 2.88 Å. By the cell's stress and the host's bulk modulus, each atom of Al would swell the crystal by 3.7 Å³, or 21% of a mean atom's volume. This state has no moments, and no run started with one on the solute.", "On Ta2 the Al would change the volume by −1.4 Å³, and has 2 Ni at 2.33 Å and 3 S at 2.38 to 2.71 Å. On S1 it would change the volume by +0.9 Å³, and has 5 Ta at 2.67 to 2.87 Å and 4 S at 3.15 Å. On Ta1 it would change the volume by −2.2 Å³, and has 3 S at 2.58 to 2.68 Å, 2 Ni at 2.87 Å and 4 Ta at 3.06 Å. On S2 it would change the volume by −0.1 Å³, and has 4 Ta at 2.56 to 2.79 Å.", "No site between the atoms was calculated. Each cell was relaxed again after the Al had been pushed 0.3 Å off its place, so that no symmetry could hold it. That gained no more than 0.02 eV. A lower form may still have been missed. Zero-point motion and the entropy of vibrations are left out."]}, "run_times": {"this_property": ["Choice of a supercell: 3 s on 16 vCPUs (AMD EPYC).", "r²SCAN single point, 13 runs: from 21 s (17 atoms, 648 k-points) to 3.7 min (51 atoms, 6×6×6 k-mesh) on 16 vCPUs (AMD EPYC), summing to 18 min.", "r²SCAN relaxation in a fixed cell, 15 runs (51 atoms, 3×3×3 k-mesh): from 24 s (5 steps) to 1.7 min (6 steps) on 16 vCPUs (AMD EPYC), summing to 15 min.", "Together these used 8.8 vCPU-hours.", "Its runs, timed or not, include those on the perfect crystal, but not any shared ones behind its elements' energies and its competing phases."]}}